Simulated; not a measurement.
{"material": "amorphous Zr₄₀Hf₃₂Al₂₈ oxide", "family": "amorphous high-κ oxides", "design": {"base": "Al", "second": "Hf", "second_percent": 32, "third": "Zr", "third_percent": 40, "fourth": null, "fourth_percent": 0, "nitrogen": 0}, "nominal_atomic_percent": {"Al": 9.79, "Hf": 11.19, "O": 65.03, "Zr": 13.99}, "method": "One cell of this glass, which learned potentials quenched from the melt and DFT then relaxed. One cell's values scatter about the glass's. Springs kept the hot anions from pairing. So fast a quench leaves more disorder than a real glass has, and the composition may really crystallise or unmix. VASP then calculated the cells in r²SCAN+rVV10 at one k-point, without spin. A cell counts as relaxed if no force is over 0.15 eV/Å. A learned potential proposes how the ions follow a strain or a field, and directions in which it slides are pinned. That can leave one cell's modulus a fifth too high. The moduli are Voigt's averages, an upper bound. Neighbours are counted within 1.32 times the cation's usual distance to its three nearest anions, and their means are over the cations. The mean bond length averages each kind of bond's median. The formation energy is from the elements' crystals and molecules, whose runs had their own cutoff and k-meshes, with no correction. The electrons' responses are plain r²SCAN's. The spectrum is of independent electrons on a finer mesh, with the empty bands raised by HSE06's shift. Tauc's line is fitted where α is 30,000 to 200,000 per cm, and no gap is given where it ends well below the cells' lowest transitions. The index is at 633 nm, from ε∞ in a finite field, with that spectrum's dispersion.", "check_against_measurements": {"summary": "Against measurements on dense films and bulk glasses of oxides and oxynitrides, this method's mean error, and its root-mean-square error in a change, were: density 1% low and 5% (45 cases); Young's modulus 18% low and 21% (29 cases); index 1% high and 3% (34 cases); dielectric constant κ 3% low and 37% (76 cases); Tauc gap 13% low and 23% (31 cases, and 1 with no value). Over amorphous materials of all sorts, they were 1% high and 2% for 50 bond lengths, and 1% high and 13% for 53 coordination numbers. No formation energy or thermal conductivity was compared.", "properties": {"density": {"bar": "met", "least_change_taken_as_resolved": "12%"}, "Young's modulus": {"bar": "missed, with an error in a change of 21% (23% among films), against a bar of 11% and 64% for predicting no change", "least_change_taken_as_resolved": "26%"}, "refractive index": {"bar": "missed, with an error in a change of 4.1% among films, against a bar of 3.5% and 19% for predicting no change", "least_change_taken_as_resolved": "7%"}, "dielectric constant κ": {"bar": "missed, with an error in a change of 37% (45% among films), against a bar of 15% and 90% for predicting no change", "least_change_taken_as_resolved": "57%"}, "Tauc gap": {"bar": "missed, with an error in a change of 23%, against a bar of 9% and 39% for predicting no change", "least_change_taken_as_resolved": "26%"}, "mean bond length": {"bar": "missed, with an error in a change of 2.7% among films, against a bar of 2% and 22% for predicting no change", "least_change_taken_as_resolved": "4%"}, "mean coordination number": {"bar": "missed, with an error in a change of 13% (15% among films), against a bar of 10% and 69% for predicting no change", "least_change_taken_as_resolved": "17%"}}}, "known_limit": "In the comparison with measurements, five of nine films with much La or Zr had a calculated κ of 1.6 to 1.8 times the measured one, though two of LaLuO₃ had a third too little. So a rise in κ that comes from adding either may not be real.", "atoms_in_the_cell": {"Al": 10, "Hf": 11, "O": 65, "Zr": 14}, "density_g_per_cm3": 6.595, "youngs_modulus_gpa": 160.642, "mean_coordination": 6.257, "mean_bond_length_angstrom": 2.075, "formation_energy_ev_per_atom": -3.587, "static_dielectric_constant": 18.282, "refractive_index": 2.069, "tauc_gap_ev": 5.313, "bulk_modulus_gpa": 151.928, "shear_modulus_gpa": 60.676, "electronic_dielectric_constant": 4.159, "hse06_gap_between_levels_at_gamma_ev": 5.192, "failures": [], "structure_from_the_learned_potential": {"cubic_cell_side_angstrom": 10.488, "positions_angstrom": {"Al": [[5.856, 9.491, 9.292], [7.803, 6.853, 5.019], [7.604, 4.665, 0.129], [5.032, 4.336, 8.79], [8.778, 1.517, 5.649], [0.605, 8.367, 7.418], [2.44, 0.131, 7.925], [8.87, 0.99, 2.826], [10.053, 9.323, 4.863], [4.652, 1.557, 4.289]], "Hf": [[4.8, 4.015, 1.318], [3.882, 7.495, 7.653], [1.576, 1.277, 2.706], [0.518, 9.898, 0.249], [6.745, 3.859, 3.697], [8.605, 10.22, 8.135], [4.715, 6.803, 3.607], [6.284, 9.426, 2.149], [5.508, 1.667, 7.296], [4.36, 4.424, 5.807], [1.572, 4.52, 1.481]], "O": [[8.368, 3.154, 9.82], [7.56, 0.601, 1.775], [5.714, 2.747, 5.372], [3.377, 4.145, 9.724], [5.902, 5.409, 4.998], [8.322, 5.455, 3.792], [0.951, 10.009, 3.917], [1.136, 8.078, 5.664], [8.032, 5.863, 6.546], [0.392, 6.686, 7.988], [4.204, 3.316, 7.491], [6.472, 7.873, 4.1], [3.378, 5.345, 4.251], [6.95, 3.483, 1.374], [4.778, 8.056, 1.976], [1.019, 3.092, 0.064], [3.175, 2.825, 5.003], [7.291, 0.568, 6.4], [8.34, 3.333, 5.613], [10.294, 0.572, 1.871], [7.549, 8.679, 9.079], [5.252, 5.852, 7.643], [5.799, 0.042, 3.794], [8.868, 5.636, 0.945], [9.348, 1.698, 7.411], [7.724, 8.181, 1.797], [4.272, 8.088, 5.53], [2.78, 5.781, 6.704], [8.46, 2.645, 3.291], [5.184, 2.745, 2.985], [8.089, 5.83, 9.091], [2.17, 0.66, 0.957], [0.728, 4.516, 5.526], [8.837, 0.128, 4.376], [9.899, 9.548, 6.651], [1.256, 0.661, 9.149], [10.227, 8.865, 9.009], [10.171, 4.24, 8.302], [7.543, 8.187, 6.337], [0.541, 5.691, 3.045], [2.71, 7.743, 3.632], [6.522, 3.397, 8.06], [4.566, 0.444, 5.898], [0.699, 3.149, 2.752], [5.703, 10.214, 0.402], [3.9, 0.844, 8.566], [2.354, 8.882, 7.745], [1.94, 0.532, 6.303], [5.736, 5.345, 2.564], [2.98, 2.998, 1.63], [2.931, 6.561, 9.131], [5.453, 8.952, 7.551], [4.926, 7.944, 9.56], [5.031, 2.372, 10.446], [3.241, 0.57, 3.633], [9.293, 7.784, 4.333], [5.846, 5.026, 10.217], [9.18, 0.618, 9.871], [10.467, 2.032, 4.939], [10.2, 8.051, 0.98], [6.666, 0.655, 8.777], [3.303, 5.657, 1.532], [0.903, 5.682, 10.397], [1.697, 2.873, 8.059], [2.108, 8.708, 0.297]], "Zr": [[6.949, 1.653, 0.189], [8.33, 4.118, 7.509], [2.696, 9.501, 4.857], [3.498, 7.424, 0.446], [10.251, 2.341, 9.202], [9.152, 7.025, 2.39], [2.925, 2.086, 10.072], [6.081, 9.433, 5.539], [1.691, 5.035, 8.493], [9.885, 3.982, 4.08], [1.687, 6.313, 4.748], [1.556, 2.529, 6.063], [9.861, 6.845, 9.813], [6.947, 7.078, 7.925]]}}, "structure_relaxed_by_dft": {"cubic_cell_side_angstrom": 10.464, "positions_angstrom": {"Al": [[5.826, 9.479, 9.252], [7.652, 6.745, 5.004], [7.599, 4.651, 0.139], [5.004, 4.323, 8.772], [8.777, 1.502, 5.647], [0.579, 8.349, 7.404], [2.43, 0.121, 7.917], [8.855, 0.979, 2.828], [10.013, 9.263, 4.852], [4.623, 1.585, 4.274]], "Hf": [[4.775, 3.999, 1.32], [3.88, 7.51, 7.609], [1.583, 1.299, 2.697], [0.519, 9.863, 0.27], [6.756, 3.83, 3.66], [8.586, 10.216, 8.139], [4.689, 6.81, 3.553], [6.282, 9.38, 2.143], [5.491, 1.664, 7.284], [4.429, 4.47, 5.806], [1.562, 4.518, 1.5]], "O": [[8.326, 3.152, 9.773], [7.55, 0.576, 1.784], [5.722, 2.807, 5.333], [3.369, 4.133, 9.724], [5.971, 5.523, 4.994], [8.298, 5.416, 3.775], [0.933, 9.977, 3.903], [1.094, 8.063, 5.643], [8.048, 5.829, 6.573], [0.397, 6.673, 7.981], [4.163, 3.317, 7.459], [6.431, 7.911, 4.002], [3.413, 5.328, 4.261], [6.952, 3.468, 1.388], [4.747, 8.053, 1.925], [1.008, 3.075, 0.106], [3.198, 2.828, 4.978], [7.271, 0.581, 6.381], [8.341, 3.319, 5.607], [10.279, 0.589, 1.873], [7.508, 8.677, 9.019], [5.224, 5.818, 7.596], [5.775, 0.064, 3.766], [8.892, 5.587, 0.955], [9.319, 1.7, 7.411], [7.703, 8.121, 1.709], [4.256, 8.087, 5.494], [2.773, 5.793, 6.672], [8.454, 2.632, 3.282], [5.18, 2.722, 2.955], [8.074, 5.814, 9.101], [2.182, 0.638, 0.959], [0.748, 4.498, 5.552], [8.814, 0.117, 4.373], [9.832, 9.511, 6.636], [1.247, 0.65, 9.13], [10.186, 8.844, 8.998], [10.162, 4.25, 8.333], [7.414, 8.094, 6.285], [0.545, 5.672, 3.067], [2.69, 7.718, 3.609], [6.482, 3.399, 8.019], [4.56, 0.5, 5.865], [0.682, 3.145, 2.758], [5.694, 10.19, 0.392], [3.898, 0.831, 8.547], [2.329, 8.853, 7.718], [1.942, 0.523, 6.293], [5.723, 5.326, 2.561], [2.956, 2.988, 1.654], [2.95, 6.535, 9.078], [5.383, 9.008, 7.521], [4.952, 7.89, 9.501], [5.012, 2.357, 10.425], [3.229, 0.573, 3.62], [9.204, 7.743, 4.333], [5.837, 4.996, 10.197], [9.16, 0.618, 9.882], [0.003, 2.013, 4.942], [10.215, 8.032, 1.009], [6.656, 0.669, 8.758], [3.301, 5.646, 1.558], [0.954, 5.683, 10.385], [1.688, 2.852, 8.062], [2.125, 8.691, 0.208]], "Zr": [[6.93, 1.631, 0.206], [8.326, 4.082, 7.519], [2.668, 9.488, 4.836], [3.489, 7.385, 0.412], [10.239, 2.336, 9.21], [9.125, 7.006, 2.401], [2.916, 2.062, 10.061], [6.054, 9.44, 5.5], [1.705, 5.028, 8.454], [9.875, 3.972, 4.103], [1.699, 6.293, 4.754], [1.593, 2.526, 6.061], [9.863, 6.813, 9.81], [6.923, 7.037, 7.932]]}}, "run_times": ["melt and quench on the learned potential PET-MAD-S 1.6 (with VASP's single points, to correct its pressure), 6 runs (100 to 103 atoms): 8,563 to 9,561 s each on 4 vCPUs (AMD EPYC).", "r²SCAN+rVV10 relaxation in VASP, 6 runs (100 to 103 atoms): 291 to 661 s each on 16 vCPUs (AMD EPYC, Intel Xeon).", "r²SCAN response to a field in VASP, 4 runs (100 to 103 atoms): 1,400 to 1,988 s each on 16 vCPUs (AMD EPYC).", "r²SCAN+rVV10 force constants in VASP, 4 runs (100 to 103 atoms): 592 to 829 s each on 16 vCPUs (AMD EPYC, Intel Xeon).", "r²SCAN+rVV10 elastic constants in VASP, 6 runs (100 to 103 atoms): 756 to 1,063 s each on 16 vCPUs (AMD EPYC, Intel Xeon).", "HSE06 levels in VASP, 4 runs (100 to 103 atoms): 240 to 320 s each on 16 vCPUs (AMD EPYC).", "r²SCAN optical spectrum in VASP, 4 runs (100 to 103 atoms): 515 to 825 s each on 16 vCPUs (AMD EPYC, Intel Xeon)."]}